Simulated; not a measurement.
{"formula": "LaIrAl5", "space_group": "P4/mmm", "property": "electric field gradients and quadrupole couplings", "method": {"name": "r²SCAN", "program": "dft", "known_error": "In our tests on 74 crystals, 83 quadrupole couplings of various elements lay typically 10% from the measured ones, and within 25% four times in five, though small ones can be far off."}, "notes": ["Spin–orbit coupling is left out, which can move the gradients at and beside Ir. In our tests it moved some heavy elements' by next to nothing, and Bi's in Bi₂Se₃ by over half."], "caution": "Some of these results are doubtful; see the notes after them.", "values": {"sites": null}, "structure": {"cell": {"a": 4.365, "c": 7.111}, "sites": [["La", "1a", 0, 0, 0], ["Ir", "1b", 0, 0, 0.5], ["Al", "1c", 0.5, 0.5, 0], ["Al", "4i", 0, 0.5, 0.3132]], "relaxed_in": "r²SCAN", "starting_structure": "a calculated one from the Alexandria database"}, "ground_state": {"method": "r²SCAN", "program": "dft", "energy_above_hull_meV_per_atom": 73, "magnetic_order": "none"}, "notes_on_the_results": {"notes": ["The gradients are for atoms at rest. Vzz is the tensor's principal value of largest size, in 10²¹ V/m², and η its asymmetry. C_Q is the size of eQVzz/h, for ¹⁹¹Ir, which has spin 3/2 and Q = +816 mb (Stone, IAEA, INDC(NDS)-0833, 2021). A site's number counts its element's sites in the structure's order. None is given as a value, since a gradient at Ir didn't settle.", "The gradient at Ir didn't settle, since its Vzz of about +0.12 changes by 0.05 on a coarser mesh of k-points.", "Vzz at other sites: La +0.86, Al1 +1.33, Al2 +5.00.", "At another element's site that isn't called unsure, a coarser mesh of k-points may change the gradient by up to a quarter, or by 0.04 × 10²¹ V/m² where it is small."]}, "run_times": {"this_property": ["r²SCAN single point with electric field gradients (7 atoms, 2,704 k-points, 800 eV cutoff): 28 s on 16 vCPUs (AMD EPYC).", "r²SCAN single point with electric field gradients (7 atoms, 1,440 k-points, 800 eV cutoff): 51 s on 4 vCPUs (AMD EPYC).", "Together these used 11 vCPU-minutes."]}}